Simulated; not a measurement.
{"conductor": "NbAs (TaAs type)", "space_group": "I4_1md (109)", "shape": "a free-standing (001) film whose faces are the two unlike sides of one cut, with the upper ending in Nb", "atoms_in_the_bare_cut's_repeat": "Nb2As2", "nominal_thickness_nm_at_r²SCAN's_lattice": 0.59, "series": ["The (001) films of NbAs (TaAs type) whose faces are the two unlike sides of one cut, with the upper ending in Nb"], "about": "The ballistic conductance counts the channels that are open along the current, with the atoms at rest. It's the most that this perfect periodic structure could pass, with ideal contacts, and isn't a resistivity: a real line conducts far less once it's longer than a mean free path, and roughness can scatter its surface's states most.", "method": "Plane-wave PAW DFT in VASP, in r²SCAN, PBEsol and RPBE, at 450 eV, with the datasets As and Nb_pv, about 15 Å of vacuum and no dipole correction. The structure is r²SCAN's, and in PBEsol and RPBE it's scaled evenly to that method's own bulk volume, without being relaxed again. The self-consistent run, which gives the work function, has a Gaussian smearing of 0.06 eV, and k-points that span 60 Å or more. In its fixed potential we took the bands and their slopes at 2569 k-points in r²SCAN, on a mesh that is 4 times as fine near the Fermi level. Our own script then continued each level linearly across its cell of that mesh, found the chemical potential at 300 K, and averaged the number of open channels over the electrons' energies. The bulk's values are calculated likewise, along the same direction, with our tests' finer mesh and shorter step, which may still leave them a few per cent too high. The nominal thickness is that of a layer that holds the conductor's atoms at the bulk's mean volume for an atom. The excess energy is at 0 K, over as much of the bulk crystal as its atoms make. 1 fΩ m² is 10⁻¹⁵ Ω m², and one quantum is 77.5 µS.", "structure_found_by": "It's a flat cut through the crystal. It keeps r²SCAN's bulk lattice along its plane, in the shortest repeat. PBEsol relaxed all its atoms, both as cut and from a shaken start with no symmetry. The shaken one ended no lower, to within 4 meV, so r²SCAN then relaxed the other. Longer repeats and other packings weren't searched, so it needn't be the lowest form, and a real film might reconstruct or break up. r²SCAN's relaxation has 0.1 eV of smearing, and k-points that span 40 Å or more. With those it also tried a start with parallel moments and one with mixed signs. The cell is 0.033 eV lower with moments, so it was relaxed again with them, and the other methods start from those. Each method's final run also started from larger moments, whose state is taken, with no further relaxation, if it's over 3 meV lower. Another magnetic order may be lower still.", "tests": "Our sums gave free electrons' exact conductance within 1% in one, two and three dimensions, but they can miscount at a node or a small gap, usually upwards, unless the mesh there is very fine. Several metals' bulk conductances are within about 1% of those that a second code, our DFT code, gave by another method, and CoSi's and CuAl2's within 3%. A finer mesh moved most tested bulks' by at most about 1%. In seven films, of Cu, Ru, Mo, NiAl, MoP, CoSi and NbAs, a cutoff of 600 eV, 5 Å more vacuum, denser k-points or a finer mesh for the bands moved r²SCAN's conductance by at most 1.1%, its excess energy by 0.4% and its work function by 0.03 eV (0.7%). ", "lab_check": "The conductance hasn't been checked against measurements. The work functions missed our check, on 24 clean faces of ten elements, in films of 1.5 nm or more, against Derry, Kern and Worth's recommended values (as arXiv:1902.07811 quotes them). On average r²SCAN's were 0.28 eV (5.9%) off, PBEsol's 0.20 eV (4.2%) and RPBE's 0.41 eV (8.7%), mostly too low, where our mark was 5%. Their changes between faces were 38 to 43% off, against a mark of 35%, though about 89% had the right sign.", "doubts": ["Some of these results are doubtful; see the notes after them."], "results": {"r²SCAN": {"ballistic_conductance_along": {"[010]": {"in_quanta_of_2e2_over_h_per_nm_of_width": 2.68, "per_area_of_the_cross_section_per_fOhm_m2": 0.353, "the_bulk's_per_fOhm_m2": 0.0468, "over_the_bulk's": 7.54, "quanta_with_the_chemical_potential_shifted_by_eV": {"-0.2": 4.32, "-0.1": 3.25, "+0.1": 2.59, "+0.2": 2.94}, "percent_in_the_up_spin": 69, "conductivity_over_the_bulk's_if_all_states_had_one_lifetime": 5.71}, "[100]": {"in_quanta_of_2e2_over_h_per_nm_of_width": 2.3, "per_area_of_the_cross_section_per_fOhm_m2": 0.302, "the_bulk's_per_fOhm_m2": 0.0468, "over_the_bulk's": 6.45, "quanta_with_the_chemical_potential_shifted_by_eV": {"-0.2": 3.73, "-0.1": 2.94, "+0.1": 2.0, "+0.2": 2.35}, "percent_in_the_up_spin": 51, "conductivity_over_the_bulk's_if_all_states_had_one_lifetime": 4.34}}, "density_of_states_at_the_chemical_potential_per_eV_and_atom_of_the_conductor": 0.421, "the_bulk's_density_of_states": 0.0445, "mean_of_the_two_faces'_work_functions_eV": 4.52, "excess_energy_eV_per_atom": 0.743, "excess_energy_per_nominal_surface_J_m2": 1.98, "moments_in_the_atoms'_spheres_muB": {"least": -0.05, "most": 1.27, "sum": 1.29}}, "PBEsol": {"lengths_scaled_by": 0.9915, "ballistic_conductance_along": {"[010]": {"in_quanta_of_2e2_over_h_per_nm_of_width": 4.71, "per_area_of_the_cross_section_per_fOhm_m2": 0.624, "the_bulk's_per_fOhm_m2": 0.0501, "over_the_bulk's": 12.5, "quanta_with_the_chemical_potential_shifted_by_eV": {"-0.2": 5.27, "-0.1": 4.62, "+0.1": 4.61, "+0.2": 3.09}, "percent_in_the_up_spin": 53, "conductivity_over_the_bulk's_if_all_states_had_one_lifetime": 8.11}, "[100]": {"in_quanta_of_2e2_over_h_per_nm_of_width": 3.93, "per_area_of_the_cross_section_per_fOhm_m2": 0.521, "the_bulk's_per_fOhm_m2": 0.0501, "over_the_bulk's": 10.4, "quanta_with_the_chemical_potential_shifted_by_eV": {"-0.2": 5.19, "-0.1": 4.3, "+0.1": 3.84, "+0.2": 2.64}, "percent_in_the_up_spin": 51, "conductivity_over_the_bulk's_if_all_states_had_one_lifetime": 5.48}}, "density_of_states_at_the_chemical_potential_per_eV_and_atom_of_the_conductor": 0.797, "the_bulk's_density_of_states": 0.0483, "mean_of_the_two_faces'_work_functions_eV": 4.48, "excess_energy_eV_per_atom": 0.817, "excess_energy_per_nominal_surface_J_m2": 2.21, "moments_in_the_atoms'_spheres_muB": {"least": -0.02, "most": 0.9, "sum": 0.96}}, "RPBE": {"lengths_scaled_by": 1.0074, "ballistic_conductance_along": {"[010]": {"in_quanta_of_2e2_over_h_per_nm_of_width": 3.55, "per_area_of_the_cross_section_per_fOhm_m2": 0.464, "the_bulk's_per_fOhm_m2": 0.0495, "over_the_bulk's": 9.37, "quanta_with_the_chemical_potential_shifted_by_eV": {"-0.2": 5.0, "-0.1": 3.93, "+0.1": 3.5, "+0.2": 3.83}, "percent_in_the_up_spin": 60, "conductivity_over_the_bulk's_if_all_states_had_one_lifetime": 6.82}, "[100]": {"in_quanta_of_2e2_over_h_per_nm_of_width": 2.74, "per_area_of_the_cross_section_per_fOhm_m2": 0.358, "the_bulk's_per_fOhm_m2": 0.0495, "over_the_bulk's": 7.24, "quanta_with_the_chemical_potential_shifted_by_eV": {"-0.2": 4.67, "-0.1": 3.54, "+0.1": 2.64, "+0.2": 3.3}, "percent_in_the_up_spin": 55, "conductivity_over_the_bulk's_if_all_states_had_one_lifetime": 4.33}}, "density_of_states_at_the_chemical_potential_per_eV_and_atom_of_the_conductor": 0.588, "the_bulk's_density_of_states": 0.0529, "mean_of_the_two_faces'_work_functions_eV": 4.3, "excess_energy_eV_per_atom": 0.659, "excess_energy_per_nominal_surface_J_m2": 1.73, "moments_in_the_atoms'_spheres_muB": {"least": -0.03, "most": 1.11, "sum": 1.15}}, "PBEsol+SOC": {"no_result": "It's magnetic in PBEsol, and we added spin–orbit coupling only where there are no moments."}}, "agreement_on_the_conductance_per_area": {"[010]": {"range_across_methods_as_percent_of_their_mean": 56, "it_is": "above the bulk's in every method"}, "[100]": {"range_across_methods_as_percent_of_their_mean": 56, "it_is": "above the bulk's in every method"}}, "inside_the_film": {"about": "In r²SCAN. The shares of the conductance along [010] weigh each state by its projections on the atoms' spheres, which favour d orbitals.", "layers": 4, "spacings_of_the_top_layers_in_the_bulk_and_here_A": [[0.968, 0.789], [1.978, 2.007], [0.968, 1.015]], "percent_of_the_conductance_by_layer_from_the_top": [["Nb", 53.8], ["As", 5.7], ["Nb", 24.8], ["As", 15.7]]}, "structure_in_r²SCAN": {"repeat_A": [[3.4692, 0.0, 0.0], [0.0, 3.4692, 0.0]], "currents'_directions": {"[010]": [1.0, 0.0, 0.0], "[100]": [0.0, -1.0, 0.0]}, "atoms_A": [["As", 1.735, 0.0, 7.488], ["Nb", 0.0, 1.735, 8.503], ["As", 1.735, 1.735, 10.51], ["Nb", 0.0, 0.0, 11.299]], "their_moments_muB": [0.03, 0.04, -0.05, 1.28]}, "notes_on_the_results": {"doubts": ["It has moments in r²SCAN, unlike the bulk in these runs. r²SCAN tends to overestimate a metal's moments, so they may be too large or spurious."]}, "run_times": ["r²SCAN relaxation of a bulk crystal, in VASP, 2 runs (4 atoms): 49 to 277 s each on 16 vCPUs (AMD EPYC).", "r²SCAN bands of a bulk crystal, in VASP (4 atoms): 8,225 s on 32 vCPUs (AMD EPYC).", "PBEsol relaxation of a bulk crystal, in VASP, 2 runs (4 atoms): 22 to 97 s each on 16 vCPUs (AMD EPYC, Intel Xeon).", "PBEsol bands of a bulk crystal, in VASP (4 atoms): 2,937 s on 32 vCPUs (AMD EPYC).", "RPBE relaxation of a bulk crystal, in VASP, 2 runs (4 atoms): 27 to 112 s each on 16 vCPUs (AMD EPYC, Intel Xeon).", "RPBE bands of a bulk crystal, in VASP (4 atoms): 5,113 s on 32 vCPUs (AMD EPYC).", "PBEsol bands with spin–orbit coupling of a bulk crystal, in VASP (4 atoms): 16,429 s on 32 vCPUs (AMD EPYC).", "PBEsol relaxation of a film, in VASP, 2 runs (4 atoms): 82 to 124 s each on 16 vCPUs (AMD EPYC, Intel Xeon).", "r²SCAN relaxation of a film, in VASP, 2 runs (4 atoms): 294 to 971 s each on 16 vCPUs (AMD EPYC, Intel Xeon).", "r²SCAN single point of a film, in VASP, 3 runs (4 atoms): 215 to 384 s each on 16 vCPUs (AMD EPYC).", "r²SCAN bands of a film, in VASP (4 atoms): 5,509 s on 16 vCPUs (AMD EPYC).", "r²SCAN single point of a bulk crystal, in VASP (4 atoms): 92 s on 16 vCPUs (AMD EPYC).", "PBEsol bands of a film, in VASP (4 atoms): 2,624 s on 16 vCPUs (AMD EPYC).", "PBEsol single point of a film, in VASP (4 atoms): 115 s on 16 vCPUs (AMD EPYC).", "PBEsol single point of a bulk crystal, in VASP (4 atoms): 50 s on 16 vCPUs (AMD EPYC).", "RPBE bands of a film, in VASP (4 atoms): 2,217 s on 16 vCPUs (AMD EPYC).", "RPBE single point of a film, in VASP (4 atoms): 123 s on 16 vCPUs (AMD EPYC).", "RPBE single point of a bulk crystal, in VASP (4 atoms): 41 s on 16 vCPUs (AMD EPYC)."]}